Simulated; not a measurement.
{"formula": "BaP2TeS8", "space_group": "R-3", "property": "relaxed structure and formation energy", "method": {"name": "r²SCAN", "program": "dft", "known_error": "On compounds other than oxides and halides in our tests, it missed measured formation enthalpies by 0.06 eV per atom and volumes by 1.6% on average. Its competing phases and elements may have used any of our builds. Put on one zero, their energies agreed within 0.13 meV per atom in nine of ten, but about one magnetic run in fifty ended in another state."}, "notes": ["A learned potential took the relaxation's first steps, and DFT finished it. No distortion of lower symmetry was looked for, except any that an order of spins or orbitals brings, so the crystal may be unstable against one.", "The values with spin–orbit coupling rest on a further run, with no atom moved. All the others leave it out.", "The hull is built from a list of measured and predicted phases of these elements, in the same method. Most of those were relaxed by a learned potential and then loosely by DFT, which in a few left the potential's cell as it was.", "A label such as S1 counts that element's sites, in the structure's order.", "Our list of phases has no other structure of this formula, so none was compared.", "The gap in r²SCAN is typically 20 to 30% too narrow, by our tests.", "With spin–orbit coupling a gap in r²SCAN is usually too narrow, so it needn't be nearer the real one than the gap without."], "structure": {"cell": {"a": 6.047, "c": 26.952}, "sites": [["Ba", "3a", 0, 0, 0], ["P", "6c", 0, 0, 0.2498], ["Te", "3b", 0, 0, 0.5], ["S", "6c", 0, 0, 0.3238], ["S", "18f", 0.0059, 0.3626, 0.5597]], "relaxed_in": "r²SCAN", "before_relaxation": {"source": "a calculated one from the Alexandria database", "space_group": "R-3", "cell": {"a": 6.066, "c": 27.398}, "sites": [["Ba", "3a", 0, 0, 0], ["P", "6c", 0, 0, 0.2489], ["Te", "3b", 0, 0, 0.5], ["S", "6c", 0, 0, 0.3222], ["S", "18f", 0.0075, 0.3635, 0.5594]]}}, "values": {"formation_energy_eV_per_atom": -0.56, "energy_above_hull_meV_per_atom": 85, "cohesive_energy_eV_per_atom": 3.45, "band_gap_eV": 1.47, "gap_is_direct": false, "least_direct_gap_eV": 1.54, "density_g_per_cm3": 3.41, "volume_Å3_per_atom": 23.71, "magnetic_order": "none", "formation_energy_with_spin_orbit_eV_per_atom": -0.557, "band_gap_with_spin_orbit_eV": 1.31, "least_direct_gap_with_spin_orbit_eV": 1.4, "dimensions_of_bonding": 3, "is_polar": false, "nearest_neighbours_Å": {"P–S": 1.99, "Te–S": 2.7, "Ba–S": 3.46}, "neighbours": {"Ba": "12 S (6 at 3.46 and 6 at 3.50 Å) [BaS₁₂ cuboctahedron]", "P": "4 S (1 at 1.99 and 3 at 2.07 Å)", "Te": "6 S at 2.70 Å [TeS₆ octahedron]", "S1": "1 P at 1.99 Å and 3 Ba at 3.50 Å", "S2": "1 P at 2.07 Å, 1 Te at 2.70 Å (P–S–Te 120°) and 1 Ba at 3.46 Å"}, "lowest_mixture_of_other_formulas": [{"formula": "Ba2P2S6", "space_group": "P2_1/c", "share_of_atoms": 0.417, "formation_energy_eV_per_atom": -1.388, "structure_is_from": "the Materials Project"}, {"formula": "P2S7", "space_group": "P2_1/c", "share_of_atoms": 0.375, "formation_energy_eV_per_atom": -0.178, "structure_is_from": "the Materials Project"}, {"formula": "S", "share_of_atoms": 0.125}, {"formula": "Te", "share_of_atoms": 0.083}], "energy_above_that_mixture_meV_per_atom": 85}, "notes_on_the_results": {"notes": ["Through its 12 S, Ba shares edges with 6 Ba and 6 P, and corners with 6 Te. Through its 4 S, P shares edges with 3 Ba, and corners with 3 Te. Through its 6 S, Te shares corners with 6 Ba and 6 P.", "The formation energy is relative to bcc Ba, black P (measured enthalpies usually start from red P or else from white P, which lies higher), trigonal Te and orthorhombic S₈.", "No moments survive from a start with parallel spins.", "The band gap is indirect, from a point near k = (0.35, −0.31, 0.71) to a point near k = (0.52, −0.43, 0.42). At their nearest, the two edges' k-points lie 0.19 Å⁻¹ apart. The least direct gap lies at the zone-boundary point k = (0, 0.5, 1). Here k is in the reciprocal axes of the conventional cell."]}, "run_times": {"relaxation_and_ground_state": ["The learned potential PET-MAD, first guess at the structure, which DFT may not use (12 atoms): 14 s on 4 vCPUs (AMD EPYC).", "r²SCAN single point, 3 runs (12 atoms): from 7 s (25 k-points) to 15 s (196 k-points) on 4 vCPUs (AMD EPYC), summing to 32 s.", "r²SCAN relaxation (12 atoms, 32 k-points, 7 steps): 16 s on 4 vCPUs (AMD EPYC).", "r²SCAN single point with band energies, 2 runs (12 atoms, 32 k-points): 18 s (bands at 45 k-points) and 19 s (bands at 52 k-points) on 4 vCPUs (AMD EPYC).", "r²SCAN single point with band energies (12 atoms, 32 k-points, bands at 70 k-points): 7 s on 16 vCPUs (AMD EPYC).", "r²SCAN+SOC single point with band energies, 2 runs (12 atoms, 25 k-points): 8 s (bands at 9 k-points) and 9 s (with a search for the band edges over many further k-points) on 16 vCPUs (AMD EPYC).", "Together these used 13 vCPU-minutes."]}}